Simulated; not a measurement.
{"formula": "ErO(OH)", "space_group": "P2_1/m", "property": "lattice thermal conductivity", "of": {"temperature_K": 300}, "method": {"name": "the phonons' Boltzmann equation with three-phonon, four-phonon and isotope scattering, and wave-like tunnelling between branches, on forces from r²SCAN", "program": "Our DFT code, phono3py 4.13 and FourPhonon 1.3, with our own scripts for the force constants", "known_error": "In our tests near 300 K, some in PBEsol, crystals that were too anharmonic for this method or had imaginary modes came out at 0.3 to 4 times the measured value."}, "notes": ["The crystal is taken as perfectly ordered, and any mixing of its elements on one kind of site, as in a solid solution, would usually lower the conductivity, and greatly if their masses differ widely.", "An element's sites are numbered in the order in which the structure lists them.", "Wavevectors q are in the reciprocal axes of the conventional cell.", "Our tests of these vibrations against measurement had no crystal with a partly filled 4f shell in the core.", "The remaining notes are on the crystal's structure and ground state.", "Er is calculated as trivalent, with its 4f electrons held in the core, so their moment and levels are left out. Its PAW file is pslibrary's, regenerated with an added f projector that was set by agreement with VASP.", "The gap in r²SCAN is usually too narrow, but the 4f levels that are left out, above all Pr's and Tb's, can really lie inside a wide gap, and make the real one narrower still."], "caution": "Some of these results are doubtful; see the notes after them.", "values": {"conductivity_W_per_m_K": null}, "structure": {"cell": {"a": 4.26, "b": 3.579, "c": 5.88, "beta": 109.17}, "sites": [["Er", "2e", 0.1671, 0.25, 0.3112], ["O", "2e", 0.7332, 0.25, 0.4478], ["O", "2e", 0.7504, 0.25, 0.9378], ["H", "2e", 0.5176, 0.25, 0.9195]], "relaxed_in": "r²SCAN", "starting_structure": "a calculated one from the Materials Project"}, "ground_state": {"method": "r²SCAN", "program": "our DFT code", "energy_above_hull_meV_per_atom": 0, "magnetic_order_without_4f_moments": "none"}, "notes_on_the_results": {"notes": ["The conductivity isn't settled, since the calculation gives its phonons a mean width of 85.5% of their frequencies, counting none as over 100%, which is too wide for the method, whose limit is 8%. That width may be the method's error, since the crystal has stiff bonds, with phonons up to 3812 cm⁻¹, and where such bonds swing, as in a molecular ion, this method can overstate four-phonon scattering. Without four-phonon scattering, whose calculated rates are unsure once they are so high, the mean width would be 6.0%. The fitted force constants give no imaginary phonon.", "The solution itself came to 0.64 W/(m K), as a mean over directions. That and the figures below may be far off, and count as no values. In our tests, crystals that were too anharmonic mostly came out at 0.4 to 0.9 times their measured conductivities, but CuI at 4 times. The force constants were fitted to the forces in 178 randomly displaced supercells, with Born charges found by perturbation theory in our DFT code with r²SCAN.", "By direction, the solution came to 1.15 W/(m K) along a, 0.39 along b and 0.41 along c, and its principal values are 0.36, 0.39 and 1.16. The lowest lies 4° from the normal to a and b.", "The heat capacity is 2.76 MJ/(m³ K). In displacements as large as classical thermal motion's, the cubic forces are 18% of the harmonic ones. The strongest bonds set that figure, which says little of a loosely held atom. Over all the modes, most of which carry little heat, the phonons' widths are on average 85.5% of their frequencies, and would be 6.0% without four-phonon scattering. Four-phonon collisions make 78% of the scattering of those that carry the heat.", "Half of the heat is carried by phonons below 66 cm⁻¹, and nine tenths below 318, in a spectrum that reaches 3812 and whose widest gap runs from 839 to 3789. Half is carried by free paths of over 2.3 nm, in modes that hold 0.40% of the heat capacity. Half is carried by phonons that are faster than 2.6 km/s, and half by those that live longer than 0.90 ps. These medians follow whichever modes still carry the heat, so more scattering can raise them. Those figures are of the mean over directions. In the worst one, half of the heat is carried by modes that hold 0.14% of the heat capacity, and the carriers' velocities have a median component that way of 2.2 km/s, and their lifetimes a median of 1.6 ps. In the best, those are 0.10%, 2.5 km/s and 1.8 ps.", "By frequency, in steps of 50 cm⁻¹ from zero, the shares of the heat are 41, 29, 12, 5, 0, 1, 3, 3 and 2%, with 4% above 450. By branch, counted from the lowest at each wavevector, the first 6 carry 26, 29, 22, 2, 6 and 1%, and the other 18 together 15%.", "These are the 8 modes with the largest shares of the heat on this mesh of 1,287 wavevectors, each with its number of equivalent wavevectors, its frequency, speed and lifetime, and their joint share: branch 3 at q = (0, 0, 1/9), ×2, 36 cm⁻¹, 5.3 km/s, 3.4 ps, 7.1%; branch 1 at q = (1/11, 0, 0), ×2, 20 cm⁻¹, 2.6 km/s, 9.2 ps, 5.5%; branch 1 at q = (0, 1/13, 0), ×2, 17 cm⁻¹, 2.4 km/s, 7.6 ps, 4.0%; branch 3 at q = (2/11, 0, 0), ×2, 75 cm⁻¹, 4.3 km/s, 3.5 ps, 3.8%; branch 1 at q = (2/11, 0, −1/9), ×2, 41 cm⁻¹, 2.8 km/s, 6.9 ps, 3.3%; branch 2 at q = (1/11, 0, −2/9), ×2, 36 cm⁻¹, 2.6 km/s, 6.4 ps, 2.6%; branch 3 at q = (2/11, 0, −1/9), ×2, 70 cm⁻¹, 4.2 km/s, 1.8 ps, 1.9%; branch 2 at q = (0, 0, 2/9), ×2, 38 cm⁻¹, 2.6 km/s, 4.8 ps, 1.9%. The modes nearest Γ also stand for the longer waves that the mesh misses, so their shares, and those of the lowest frequencies, depend on the mesh. The four-phonon rates are sampled at random, so the lifetime and share of a mode that is scattered mostly that way can be far off.", "It would be the same with one isotope of each element, and the same by relaxation times, which treat every collision as resisting the flow. Tunnelling between modes gives 74% of it, or 0.47 W/(m K), which is left out of the shares of the heat above. Our own correction for the longest sound waves, which phono3py's mesh samples poorly, gives 3% of the conductivity. In grains of 100 nm, whose walls scatter every phonon, it is 0.62 W/(m K), or 97% as much. That includes 0.47 W/(m K) of tunnelling, which was calculated again with the walls' scattering added to the modes' widths. Of the heat in those grains, tunnelling aside, half is carried below 70 cm⁻¹ and nine tenths below 331, and the lowest three branches carry 75%. With tunnelling, the conductivity within such a grain is 1.14 W/(m K) along a, 0.38 along b and 0.40 along c. Tunnelling isn't calculated again for the mean value with one isotope of each element, but is held at 0.47 W/(m K). No value is given without four-phonon scattering, since it came out over three times as high or unphysical, as can happen where a mode has almost no three-phonon decay on the mesh.", "By the fitted force constants, the lowest optical mode at Γ is 125 cm⁻¹, moving the atoms mostly along b, with 67% of its kinetic energy on H and 30% on O (28% on O2); and the lowest mode of the waves that double the cell, at q = (0, 0, 1/2), is 58 cm⁻¹, moving the atoms mostly along b, with 89% of its kinetic energy on Er and 11% on O. A mode can be low because its atoms are heavy, so these shares needn't show which atom is held most loosely.", "At 300 K its phonons are strongly damped. Heat then also shifts their frequencies, which is left out, and can change the value by a third or more. The widths and the four-phonon share may be too high, and the conductivity too low, since the crystal has stiff bonds, with phonons up to 3812 cm⁻¹, and where such bonds swing, as in a molecular ion, this method can overstate four-phonon scattering. The 4f levels of Er, which scatter phonons and hold heat in a real crystal, are left out. Hydrogen's zero-point motion is large, and its effect on the force constants is left out. In our test, r²SCAN gave LiH 1.5 times its measured conductivity, and NaH 3 times a pressed pellet's.", "A separate calculation of its harmonic spectrum, by frozen waves, found no imaginary mode at its own wavevectors."]}, "run_times": {"this_property": ["Drawing of randomly displaced supercells: 1 s on 4 vCPUs (AMD EPYC).", "Our DFT code, r²SCAN single point, 182 runs: from 6 s (24 atoms, 8 k-points) to 20 s (40 atoms, 16 k-points) on 4 vCPUs (AMD EPYC), summing to 35 min.", "Our DFT code, r²SCAN DFPT permittivity and Born charges with their ground state (8 atoms, 96 k-points, 128-point k-mesh for the field's response in a reduced basis, 384-point k-mesh for the sum of the electric susceptibility): 38 s on 16 vCPUs (AMD EPYC).", "phono3py and FourPhonon, phonon Boltzmann transport with three-phonon scattering and randomly sampled four-phonon processes, after a fit of force constants to given forces (8 atoms, 1,287 three-phonon q-points): 4.7 min on 16 vCPUs (AMD EPYC).", "Together these used 3.8 vCPU-hours."]}}